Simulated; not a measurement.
{"formula": "MnScCr2Se6", "space_group": "R3", "property": "magnetic ground state among collinear orders", "method": {"name": "r²SCAN", "program": "dft", "known_error": "On metals of V to Ni other than oxides and halides in our tests, it told rightly whether a magnet has a net moment or is an antiferromagnet in 82 of 96, made strong magnets' net moments 14% too large on average, and gave moments to 13 of 22 that have no magnetic order. Its competing phases and elements may have used any of our builds. Put on one zero, their energies agreed within 0.13 meV per atom in nine of ten, but about one magnetic run in fifty ended in another state."}, "notes": ["The moments are spins alone, and a site's is that within a sphere whose radius is about 0.4 of its atom's shortest bond.", "A label such as Cr1 counts that element's sites, in the structure's order.", "The polarisation is averaged over about 0.1 eV.", "Without a U, r²SCAN can turn an insulating sulfide or selenide with moments into a metal, as r²SCAN did GaV₄S₈ in our tests, though most such metals had no gap in HSE06 either.", "r²SCAN can give a metal moments that are too large, or that the real one lacks, and can choose the wrong order."], "caution": "Some of these results are doubtful; see the notes after them.", "values": {"magnetic_order": "ferromagnetic", "kind_of_order_is_decided_in_this_method": true, "net_moment_μB_per_formula_unit": 10.0, "magnetisation_T": 0.55, "site_moments_μB": {"Mn": 3.94, "Sc": 0.09, "Cr1": 3.04, "Cr2": 2.97, "Se1": -0.12, "Se2": -0.12}, "spin_polarisation_at_fermi_level_percent": 100, "whole_band_gap_of_the_insulating_spin_eV": 1.39, "list_of_orders": [{"order": "parallel spins", "energy_meV_per_magnetic_atom": 0}, {"order": "spins opposed in none of the Cr1–Mn pairs at 3.29 Å, 1/3 of the Cr2–Mn pairs at 3.76 Å, 2/3 of the Cr1–Mn pairs at 4.54 Å, 1/3 of the Cr1–Cr2 pairs at 4.73 Å and 1/3 at 4.78 Å", "energy_meV_per_magnetic_atom": 43}, {"order": "spins opposed in none of the Cr1–Mn pairs at 3.29 Å, 1/3 of the Cr2–Mn pairs at 3.76 Å, 1/3 of the Cr1–Mn pairs at 4.54 Å, 1/3 of the Cr1–Cr2 pairs at 4.73 Å and 1/3 at 4.78 Å", "energy_meV_per_magnetic_atom": 44}, {"order": "spins opposed in all of the Cr1–Mn pairs at 3.29 Å, none of the Cr2–Mn pairs at 3.76 Å, all of the Cr1–Mn pairs at 4.54 Å, all of the Cr1–Cr2 pairs at 4.73 Å and all at 4.78 Å", "energy_meV_per_magnetic_atom": 50}, {"order": "Cr opposed to Mn (spins opposed in all of the Cr1–Mn pairs at 3.29 Å, all of the Cr2–Mn pairs at 3.76 Å, all of the Cr1–Mn pairs at 4.54 Å, none of the Cr1–Cr2 pairs at 4.73 Å and none at 4.78 Å)", "energy_meV_per_magnetic_atom": 53}]}, "structure": {"cell": {"a": 6.483, "c": 17.591}, "sites": [["Mn", "3a", 0, 0, 0], ["Sc", "3a", 0, 0, 0.4991], ["Cr", "3a", 0, 0, 0.1868], ["Cr", "3a", 0, 0, 0.6845], ["Se", "9b", 0.0175, 0.3446, 0.2624], ["Se", "9b", 0.0333, 0.6841, 0.7594]], "relaxed_in": "r²SCAN", "starting_structure": "a calculated one from the Alexandria database"}, "ground_state": {"method": "r²SCAN", "program": "dft", "energy_above_hull_meV_per_atom": 100}, "notes_on_the_results": {"notes": ["By their coarse meshes of k-points, the list's energies can be several meV off.", "This is the lowest state found from 17 collinear starts. The list's distances and energies, per Mn or Cr atom, are from rougher runs with fewer k-points, on the structure relaxed from parallel spins. With the two compared states relaxed and with the full k-points, the best other state lies 38 meV per Mn or Cr atom higher. The list leaves out further states, from +45 up.", "The Mn ions lie on a symmetry axis and, by a rough count from the net moment, may have their d level partly filled, and no run started from a Jahn–Teller distortion that alternates from ion to ion. So r²SCAN could have missed a gap that needs such a distortion, or an order of the orbitals or charges.", "It is a half-metal, with its gap in the minority spin."]}}